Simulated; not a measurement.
{"formula": "Sr4Al6O12Se", "space_group": "I-43m", "property": "Bader charges", "method": {"name": "r²SCAN, with Bader's analysis of the density", "program": "our DFT code", "known_error": "In our tests on over 100 crystals, our DFT code's and VASP's mean charges of an element differed by 0.01 e in the median, and by about 0.3 e at most, in perchlorates, where our DFT code's match a calculation with all the electrons."}, "notes": ["A Bader charge is not an oxidation state: in a salt it's usually smaller, and in an alloy it also counts how the atoms share the space.", "Our own script averages the atoms' charges, and gives any maximum of the density on a bond between two like atoms of a non-metal or metalloid to those atoms.", "The remaining notes are on the crystal's structure and ground state.", "The gap in r²SCAN is typically 20 to 30% too narrow, by our tests."], "structure": {"cell": {"a": 9.319}, "sites": [["Sr", "8c", 0.1921, 0.1921, 0.1921], ["Al", "12d", 0.25, 0.5, 0], ["O", "24g", 0.1537, 0.1537, 0.453], ["Se", "2a", 0, 0, 0]], "relaxed_in": "r²SCAN", "starting_structure": "a calculated one from the Materials Project"}, "values": {"mean_charges_e": {"Sr": 1.63, "Al": 2.57, "O": -1.7, "Se": -1.53}, "mean_basin_volumes_Å3": {"Sr": 20.0, "Al": 3.5, "O": 20.1, "Se": 61.8}}, "ground_state": {"method": "r²SCAN", "program": "our DFT code", "energy_above_hull_meV_per_atom": 2, "magnetic_order": "none"}, "run_times": {"this_property": ["Our DFT code, r²SCAN single point with Bader charges (23 atoms, 5×5×5 k-mesh): 23 s on 4 vCPUs (AMD EPYC)."]}}